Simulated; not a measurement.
{"formula": "LiMnO(PO4)", "space_group": "P-1", "property": "band gap", "method": {"name": "HSE06, without phonons or spin–orbit coupling", "program": "dft", "known_error": "In our tests on 44 magnetic insulators of 3d metals, HSE06 missed the measured gap, mostly an edge of absorption, by 0.7 eV on average, and was usually too wide."}, "notes": ["Whether the gap is direct is judged in the zone of the magnetic cell, which is twice as large as the crystal's primitive cell and folds its bands.", "Excitations within a partly filled d shell can absorb light far below this gap.", "The remaining notes are on the crystal's structure and ground state.", "r²SCAN+U can choose the wrong magnetic order, or give one to a crystal that really has none."], "values": {"band_gap_eV": 2.75, "gap_type": "indirect", "least_direct_gap_eV": 2.82, "sizes_of_the_largest_moments_within_atomic_spheres_μB": {"Mn": 2.46}}, "structure": {"cell": {"a": 5.089, "b": 5.196, "c": 6.82, "alpha": 106.54, "beta": 106.98, "gamma": 99.7}, "sites": [["Li", "2i", 0.2751, 0.6523, 0.2514], ["Mn", "1a", 0, 0, 0], ["Mn", "1b", 0, 0, 0.5], ["P", "2i", 0.3217, 0.649, 0.757], ["O", "2i", 0.1016, 0.9466, 0.2601], ["O", "2i", 0.1054, 0.666, 0.8764], ["O", "2i", 0.2583, 0.7874, 0.5831], ["O", "2i", 0.3094, 0.3412, 0.648], ["O", "2i", 0.3739, 0.2281, 0.0744]], "relaxed_in": "r²SCAN+U (U = 1.7 eV on Mn)", "starting_structure": "a calculated one from the Materials Project"}, "ground_state": {"method": "r²SCAN+U", "program": "dft", "energy_above_hull_meV_per_atom": 18, "band_gap_eV": 1.53, "magnetic_order": "antiferromagnetic"}, "run_times": {"this_property": ["HSE06 single point with band energies (32 atoms, 24 k-points, bands at 5 k-points, spin-polarised): 70 s on 16 vCPUs (AMD EPYC)."]}}